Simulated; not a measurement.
{"formula": "Mg4Ta2O9", "space_group": "P-3c1", "property": "band gap", "method": {"name": "HSE06, without phonons or spin–orbit coupling, but for the values that name the coupling", "program": "dft", "known_error": "In our tests on 35 oxides of early transition metals to which it gave over 4 eV, HSE06's gap was always wider than the measured one, mostly an edge of absorption, by 1.0 eV on average."}, "notes": ["The change that spin–orbit coupling makes to the gap is from HSE06 made self-consistent with it."], "values": {"band_gap_eV": 5.98, "gap_type": "direct", "valence_top_at": "Γ", "conduction_bottom_at": "Γ", "least_direct_gap_eV": 5.98, "band_gap_with_spin_orbit_eV": 5.92, "least_direct_gap_with_spin_orbit_eV": 5.92}, "structure": {"cell": {"a": 5.155, "c": 14.029}, "sites": [["Mg", "4d", "1/3", "2/3", 0.0162], ["Mg", "4d", "1/3", "2/3", 0.3094], ["Ta", "4c", 0, 0, 0.1427], ["O", "6f", 0.2885, 0, 0.25], ["O", "12g", 0.0287, 0.3467, 0.9153]], "relaxed_in": "r²SCAN", "starting_structure": "a measured one from the Crystallography Open Database"}, "ground_state": {"method": "r²SCAN", "program": "dft", "energy_above_hull_meV_per_atom": 0, "band_gap_eV": 4.85, "band_gap_with_spin_orbit_eV": 4.79, "magnetic_order": "none"}, "run_times": {"this_property": ["HSE06 single point (30 atoms, 36 k-points): 47 s on 16 vCPUs (Intel Xeon).", "HSE06+SOC single point (30 atoms, 36 k-points): 2.5 min on 32 vCPUs (AMD EPYC).", "Together these used 91 vCPU-minutes."]}}